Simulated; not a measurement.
{"formula": "BaSnAs2", "space_group": "I4/mcm", "property": "Bader charges", "method": {"name": "r²SCAN+rVV10, with Bader's analysis of the density", "program": "our DFT code", "known_error": "In our tests on over 100 crystals, our DFT code's and VASP's mean charges of an element differed by 0.01 e in the median, and by about 0.3 e at most, in perchlorates, where our DFT code's match a calculation with all the electrons."}, "notes": ["A Bader charge is not an oxidation state: in a salt it's usually smaller, and in an alloy it also counts how the atoms share the space.", "Our own script averages the atoms' charges, and gives any maximum of the density on a bond between two like atoms of a non-metal or metalloid to those atoms.", "Electrons between the atoms, as in an electride, count as an atom's unless the density has a maximum there.", "The values leave out spin–orbit coupling."], "caution": "The crystal's structure or ground state is in some doubt; see the notes after the results.", "values": {"mean_charges_e": {"Ba": 1.32, "Sn": 0.72, "As": -1.02}, "mean_basin_volumes_Å3": {"Ba": 25.9, "Sn": 23.1, "As": 31.7}}, "structure": {"cell": {"a": 7.981, "c": 7.059}, "sites": [["Ba", "4a", 0, 0, 0.25], ["Sn", "4b", 0, 0.5, 0.25], ["As", "8h", 0.1771, 0.6771, 0]], "relaxed_in": "r²SCAN+rVV10", "starting_structure": "a calculated one, made by putting other elements into a structure from the Materials Project or the Crystallography Open Database and relaxing it with the learned potential PET-OMat"}, "ground_state": {"method": "r²SCAN+rVV10", "program": "our DFT code", "energy_above_hull_meV_per_atom": 1, "magnetic_order": "none"}, "notes_on_the_results": {"notes": ["The remaining notes are on the crystal's structure and ground state.", "The ground state's bands, in r²SCAN+rVV10, touch or overlap only slightly, and that functional can close a real gap."]}, "run_times": {"this_property": ["Our DFT code, r²SCAN+rVV10 single point with Bader charges (8 atoms, 192 k-points): 22 s on 4 vCPUs (AMD EPYC)."]}}